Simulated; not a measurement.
{"formula": "Zn2MoO4(SeO3)", "space_group": "P2_1", "property": "an insulator's quasiparticle gap, as photoemission measures it", "method": {"name": "G₀W₀, starting from the crystal as relaxed in r²SCAN", "program": "dft", "settings": {"start": "PBE"}, "as_run": ["G₀W₀ from PBE, by the DFT code, on the structure that r²SCAN relaxed in the DFT code, with the screening's full dependence on frequency and without spin–orbit coupling or phonons."], "by_quantity": ["band gap, least direct gap: G₀W₀ from PBE"], "in_general": "One step of many-body perturbation theory corrects a starting functional's band edges for screened exchange and correlation. Excitons, phonons and spin–orbit coupling, which usually lower absorption edges, are left out. Started from r²SCAN it averaged 0.1 eV above 24 simple solids' measured gaps, and started from HSE06 0.3, scattering by 0.2. From r²SCAN, shallow filled d levels left gaps too narrow, by 1.4 eV in CuCl and 0.5 in ZnO, probably partly because our basis is incomplete. The DFT code calculates the quasiparticle levels. Our own scripts extrapolate them in plane waves and k-points, interpolate the corrections onto the crystal's denser bands, and for heavy atoms may estimate spin–orbit coupling from its effect in r²SCAN.", "caveats": ["One step of GW depends on its start. From PBE it usually leaves gaps too narrow, most with shallow filled d levels, or where it more than doubles PBE's gap."]}, "notes": ["G₀W₀ from PBE, by the DFT code, on the structure that r²SCAN relaxed in the DFT code, with the screening's full dependence on frequency and without spin–orbit coupling or phonons."], "caution": "Some of these results are doubtful; see the notes after them.", "structure": {"cell": {"a": 5.146, "b": 8.321, "c": 7.228, "beta": 98.66}, "sites": [["Zn", "2a", 0.0345, 0, 0.2726], ["Zn", "2a", 0.4394, 0.1767, 0.9853], ["Mo", "2a", 0.4272, 0.665, 0.4836], ["Se", "2a", 0.0391, 0.8783, 0.8854], ["O", "2a", 0.1664, 0.3426, 0.9512], ["O", "2a", 0.2043, 0.6993, 0.8799], ["O", "2a", 0.2206, 0.514, 0.5517], ["O", "2a", 0.2522, 0.846, 0.4498], ["O", "2a", 0.2594, 0.9773, 0.0489], ["O", "2a", 0.2946, 0.1869, 0.338], ["O", "2a", 0.478, 0.109, 0.7327]], "relaxed_in": "r²SCAN", "starting_structure": "a measured one from the Crystallography Open Database"}, "values": {"band_gap_by_G₀W₀_from_PBE_in_eV": 6.06, "least_direct_gap_by_G₀W₀_from_PBE_in_eV": 6.06, "excess_of_the_least_direct_gap_over_the_band_gap_by_G₀W₀_from_PBE_in_eV": 0}, "notes_on_the_results": {"notes": ["Band gap by G₀W₀: 6.06 eV, direct, at Γ. Other k-points, in another valley or along a flat band, lie so near an edge in energy that whether the gap is direct is too close to tell. Taken at face value, the valence band is 0.02 eV lower at the zone-boundary point k = (0, 0, 0.5) than at Γ. Here k is in the reciprocal axes of the conventional cell.", "In PBE, G₀W₀'s two edge states lie 3.77 eV apart. With bare exact exchange in place of PBE's exchange and correlation they would lie 14.9 eV apart, so screening takes back 8.8 eV. The quasiparticles' weights Z are 0.75 at the top and 0.78 at the bottom.", "Convergence: 20 k-points, with the screening and the empty bands cut off at 100 eV, give an unconverged 6.04 eV. Extrapolating the mesh, from 12 and 20 points, changes that by 0.00 eV. Extrapolating the basis, by runs with harder PAW files and cutoffs of up to 260 eV on a coarser mesh, and by a remainder that is fitted to higher cutoffs in small cells, changes it by +0.02 eV. The numerical error is about ±0.06 eV, mostly from the basis."], "on_the_method": {"caveats": ["The numerical error is about ±0.06 eV, mostly from the basis."], "uncertainty_of_the_calculation": {"band gap": "0.06 eV"}}}, "run_times": {"this_calculation": ["G₀W₀@PBE quasiparticle energies with their ground state, 3 runs (22 atoms): from 4.7 min (12 k-points, 791 bands, 100 eV screening cutoff) to 15 min (2 k-points, 3,025 bands, 260 eV screening cutoff) on 16 vCPUs, summing to 32 min.", "G₀W₀@PBE quasiparticle energies with their ground state, 3 runs (22 atoms, 2 k-points): from 73 s (791 bands, 100 eV screening cutoff) to 6.5 min (1,585 bands, 165 eV screening cutoff) on 4 vCPUs (AMD EPYC), summing to 10 min.", "r²SCAN single point with band energies, 2 runs (22 atoms, 36 k-points): 21 s (bands at 2 k-points) and 24 s (bands at 11 k-points) on 4 vCPUs (AMD EPYC).", "r²SCAN+SOC single point with band energies (22 atoms, 36 k-points, with a search for the band edges over many further k-points): 64 s on 16 vCPUs (Intel Xeon).", "Together these used 9.6 vCPU-hours."]}}